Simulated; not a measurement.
{"formula": "Ca4PdO6", "space_group": "R-3c", "property": "effective masses", "method": {"name": "r²SCAN without spin–orbit coupling or phonons, as the bare bands' conductivity masses, averaged over each edge's carriers at 300 K", "program": "The DFT code and BoltzTraP2 26.3.1"}, "notes": ["A carrier's mass is the harmonic mean over directions.", "The distance to the next band is the least at one k-point, among the states within 0.1 eV of the edge.", "The remaining notes are on the crystal's structure and ground state.", "In our tests on compounds of Rh, Ir, Pd, Pt or Au with oxygen or a halogen, the gap in r²SCAN was typically 30 to 50% narrower than HSE06's, which may itself be too wide."], "caution": "Some of these results are doubtful; see the notes after them.", "values": {"electron_mass_mₑ": 2.6, "electron_masses_by_direction_mₑ": {"in the ab plane": 2.4, "along c": 3.2}, "electron_density_of_states_mass_mₑ": 4.8, "effective_density_of_conduction_states_at_300_K_per_cm3": 2.6e+20, "conduction_bottom_at": "Γ", "distance_to_the_next_conduction_band_eV": 0.0, "hole_mass_mₑ": 3.5, "hole_masses_by_direction_mₑ": {"in the ab plane": 3.4, "along c": 3.9}, "hole_density_of_states_mass_mₑ": 4.6, "effective_density_of_valence_states_at_300_K_per_cm3": 2.4e+20, "valence_top_at": "Γ", "distance_to_the_next_valence_band_eV": 0.0}, "structure": {"cell": {"a": 9.279, "c": 11.184}, "sites": [["Ca", "6a", 0, 0, 0.25], ["Ca", "18e", 0.3663, 0, 0.25], ["Pd", "6b", 0, 0, 0], ["O", "36f", 0.033, 0.1917, 0.3956]], "relaxed_in": "r²SCAN", "starting_structure": "a calculated one from the Materials Project"}, "ground_state": {"method": "r²SCAN", "program": "dft", "energy_above_hull_meV_per_atom": 0, "magnetic_order": "none"}, "notes_on_the_results": {"notes": ["Two bands meet at the conduction bottom."], "on_the_method": {"known_error": "We have no test on bands as narrow as its holes', whose masses depend strongly on the functional, and whose real carriers often hop as small polarons."}}, "run_times": {"this_property": ["r²SCAN single point with band energies (22 atoms, 32 k-points, bands at 28 k-points): 8 s on 4 vCPUs (AMD EPYC).", "r²SCAN single point with band energies, 4 runs (22 atoms, 32 k-points): from 16 s (bands at 257 k-points) to 26 s (bands at 168 k-points) on 16 vCPUs, summing to 90 s.", "BoltzTraP2, band interpolation and Boltzmann transport (22 atoms, 10 bands, 425 irreducible k-points): 6 s on 4 vCPUs (AMD EPYC).", "Together these used 25 vCPU-minutes."]}}